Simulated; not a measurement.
{"formula": "Rb2PdC2", "space_group": "P-3m1", "property": "band gap", "method": {"name": "HSE06, without phonons or spin–orbit coupling, but for the values that name the coupling", "program": "dft", "known_error": "In our tests on nine compounds of Pd, Pt or Ir without moments, none an oxide, fluoride or chloride, HSE06 missed the measured gap by 0.3 eV on average, either way."}, "structure": {"cell": {"a": 5.386, "c": 5.267}, "sites": [["Rb", "2d", "1/3", "2/3", 0.2834], ["Pd", "1a", 0, 0, 0], ["C", "2c", 0, 0, 0.3801]], "relaxed_in": "r²SCAN", "starting_structure": "a measured one from the Crystallography Open Database"}, "values": {"band_gap_eV": 2.42, "gap_type": "direct", "valence_top_at": "L", "conduction_bottom_at": "L", "least_direct_gap_eV": 2.42, "band_gap_with_spin_orbit_eV": 2.34}, "measured": ["The measured optical gap is 2.77 eV, at the absorption edge's inflection point, at an unstated temperature, by diffuse reflectance, on a powder, taken here to be of the form with space group P-3m1 (Billetter, thesis, 2010).", "A measured optical gap includes the effect of vibrations, which usually narrow it, by as much as 1 eV in the widest gaps. The exciton's binding lowers it too, and only some calculations include that. It can lie above a calculated one where the gap is indirect or forbidden, or where it is read from a Tauc plot, which depends on the kind of transition that is assumed."], "ground_state": {"method": "r²SCAN", "program": "dft", "energy_above_hull_meV_per_atom": 0, "band_gap_eV": 1.73, "magnetic_order": "none"}, "notes_on_the_results": {"notes": ["The gap with spin–orbit coupling is HSE06's, less the 0.08 eV that the coupling takes from the gap in r²SCAN on this structure."]}, "run_times": {"this_property": ["HSE06 single point with band energies (5 atoms, 5×5×5 k-mesh, bands at 7 k-points): 14 s on 16 vCPUs (AMD EPYC).", "r²SCAN+SOC single point with band energies (5 atoms, 5×5×5 k-mesh, with a search for the band edges over many further k-points): 6 s on 16 vCPUs (AMD EPYC).", "Together these used 5.3 vCPU-minutes.", "Of these, the runs added for a study of the band edges with spin–orbit coupling (methods run: r²SCAN+SOC) used 96 vCPU-seconds.", "A calculation may also rest on runs that weren't added for it."]}}